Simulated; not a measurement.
{"formula": "CaCrPa2O8", "space_group": "Cmmm", "property": "magnetic ground state among collinear orders", "method": {"name": "r²SCAN", "program": "dft", "known_error": "On insulators without a U in our tests, it told rightly whether a magnet has a net moment or is an antiferromagnet in 124 of 135, missed measured ordered moments by 0.4 μB on average, and gave an order to 9 of 22 that really have none. Its competing phases and elements may have used any of our builds. Put on one zero, their energies agreed within 0.13 meV per atom in nine of ten, but about one magnetic run in fifty ended in another state."}, "notes": ["The moments are spins alone, and a site's is that within a sphere whose radius is about 0.4 of its atom's shortest bond.", "The values with spin–orbit coupling rest on a further run, with no atom moved and the spins started along c. All the others leave it out.", "Few compounds of Pa have been made, so a missing competing phase is likelier than usual."], "caution": "Some of these results are doubtful; see the notes after them.", "values": {"magnetic_order": "antiferromagnetic", "kind_of_order_is_decided_in_this_method": true, "net_moment_μB_per_formula_unit": 0.0, "site_moments_μB": {"Cr": [1.7, -1.7]}, "with_spin_orbit": {"sizes_of_spin_moments_μB": {"Cr": 1.7}}, "without_it_on_the_same_k_points": {"sizes_of_spin_moments_μB": {"Cr": 1.7}}, "list_of_orders": [{"order": "the ground state's order (spins opposed in all of the Cr–Cr pairs at 4.85 Å, none at 6.91 Å and all at 6.96 Å)", "energy_meV_per_magnetic_atom": -1.7}, {"order": "spins opposed in all of the Cr–Cr pairs at 4.85 Å, none at 6.91 Å and none at 6.96 Å", "energy_meV_per_magnetic_atom": -1.7}, {"order": "spins opposed in half of the Cr–Cr pairs at 4.85 Å, all at 6.91 Å and none at 6.96 Å", "energy_meV_per_magnetic_atom": -0.9}, {"order": "spins opposed in half of the Cr–Cr pairs at 4.85 Å, all at 6.91 Å and all at 6.96 Å", "energy_meV_per_magnetic_atom": -0.9}, {"order": "parallel spins", "energy_meV_per_magnetic_atom": 0}]}, "structure": {"cell": {"a": 6.807, "b": 6.914, "c": 6.959}, "sites": [["Ca", "2a", 0, 0, 0], ["Cr", "2d", 0, 0, 0.5], ["Pa", "4l", 0, 0.5, 0.2568], ["O", "4i", 0, 0.3193, 0], ["O", "4j", 0, 0.2939, 0.5], ["O", "8o", 0.188, 0, 0.2954]], "relaxed_in": "r²SCAN", "starting_structure": "a calculated one from the Alexandria database"}, "ground_state": {"method": "r²SCAN", "program": "dft", "energy_above_hull_meV_per_atom": 212}, "notes_on_the_results": {"notes": ["By their coarse meshes of k-points, the list's energies can be several meV off.", "Spins are opposed in all of the Cr–Cr pairs at 4.85 Å and in none at 6.81 Å.", "This is the lowest state found from 11 collinear starts. The list's distances and energies, per Cr, are from rougher runs with fewer k-points, on the structure relaxed from parallel spins. With the full k-points, and relaxed only where that promised a gain, this state lies 1.7 meV per Cr below parallel spins. Relaxing this order promised next to no gain, so its structure is the one to which the parallel start relaxed. The list leaves out further states, from +0.1 up.", "Without a U, the gap in r²SCAN of a compound with moments on an open d shell can be several times too narrow."]}}